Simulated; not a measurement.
{"formula": "Cs2BeCrS4", "space_group": "Fddd", "property": "lattice thermal conductivity", "of": {"temperature_K": 300}, "method": {"name": "the phonons' Boltzmann equation with three-phonon, four-phonon and isotope scattering but none by spins, and wave-like tunnelling between branches, on forces from r²SCAN+rVV10", "program": "The DFT code, phono3py 4.13 and FourPhonon 1.3, with our own scripts for the force constants", "known_error": "In our test of r²SCAN near 300 K on 44 crystals that are bonded in three dimensions, it lay typically 13% above single crystals' measured values and 50% above polycrystals', and one in ten was off by a factor of 2. None of those was a metal or a magnet, or held hydrogen."}, "notes": ["The crystal is taken as perfectly ordered, and any mixing of its elements on one kind of site, as in a solid solution, would usually lower the conductivity, and greatly if their masses differ widely.", "The conductivity is a mean over directions, for the perfect lattice as it is at 0 K, whether or not that survives to this temperature.", "The force constants were fitted to the forces in 46 randomly displaced supercells, with Born charges found by perturbation theory with PBEsol+U, on the crystal as relaxed in that, with a U of 2.8 eV on Cr.", "The strongest bonds set the cubic forces' share, which says little of a loosely held atom.", "The carriers' medians are weighted by the heat that each mode carries, and that of the free path needn't be the product of the other two. These medians follow whichever modes still carry the heat, so more scattering can raise them.", "The carriers' speed along a direction is only its part that way, and the figures that name no direction are of the mean.", "Branches are counted from the lowest at each wavevector.", "The phonons' mesh has 660 wavevectors, and a listed mode's share of the heat is that of all its equivalent wavevectors together. The modes nearest Γ also stand for the longer waves that the mesh misses, so their shares, and those of the lowest frequencies, depend on the mesh.", "Tunnelling between branches is in the conductivity, and is left out of the shares of the heat and of the medians.", "The heat capacity and the diffusivity too are the vibrations' alone.", "Wavevectors q are in the reciprocal axes of the conventional cell.", "The remaining notes are on the crystal's structure and ground state.", "Without a U, the gap in r²SCAN+rVV10 of a compound with moments on an open d shell can be several times too narrow.", "r²SCAN+rVV10 can choose the wrong magnetic order, or give one to a crystal that really has none."], "caution": "Some of these results are doubtful; see the notes after them.", "values": {"conductivity_W_per_m_K": 1.3, "conductivity_by_axis_W_per_m_K": {"a": 2.6, "b": 0.81, "c": 0.51}, "isotopically_pure_conductivity_W_per_m_K": 1.3, "conductivity_in_100_nm_grains_W_per_m_K": 1.1, "conductivity_by_axis_within_one_100_nm_grain_W_per_m_K": {"a": 2.2, "b": 0.62, "c": 0.41}, "frequency_below_which_heat_is_carried_in_100_nm_grains_cm-1": {"50%": 47, "90%": 233}, "percent_of_heat_by_the_lowest_three_branches_in_100_nm_grains": 38, "lattice_thermal_diffusivity_mm2_per_s": 0.99, "isochoric_heat_capacity_MJ_per_m3_K": 1.3, "heat_carriers": {"median_free_path_nm": 8.2, "median_speed_km_per_s": 1.9, "median_lifetime_ps": 5.2, "percent_of_heat_capacity_that_carries_half_the_heat": 2.7}, "heat_carriers_along_the_best_direction": {"median_speed_km_per_s": 1.9, "median_lifetime_ps": 2.8, "percent_of_heat_capacity_that_carries_half_the_heat": 3.1}, "heat_carriers_along_the_worst_direction": {"median_speed_km_per_s": 1.1, "median_lifetime_ps": 9.4, "percent_of_heat_capacity_that_carries_half_the_heat": 0.3}, "frequency_below_which_heat_is_carried_cm-1": {"50%": 39, "90%": 222}, "percent_of_heat_by_frequency_cm-1": {"0 to 50": 59, "50 to 100": 9, "100 to 150": 14, "150 to 200": 4, "200 to 250": 6, "250 to 300": 0, "300 to 350": 0, "350 to 400": 0, "400 to 450": 5, "over 450": 3}, "percent_of_heat_by_branch": {"1": 16, "2": 16, "3": 13, "4": 8, "5": 5, "6": 1, "7 to 48": 41}, "modes_that_carry_the_most_heat": [{"branch": 3, "at": "q = (1/11, 0, 1/3)", "equivalent_wavevectors": 4, "frequency_cm-1": 25, "speed_km_per_s": 3.9, "lifetime_ps": 21, "percent_of_heat": 2.5}, {"branch": 3, "at": "q = (0, 1/5, 0)", "equivalent_wavevectors": 2, "frequency_cm-1": 14, "speed_km_per_s": 2.7, "lifetime_ps": 72, "percent_of_heat": 2.3}, {"branch": 3, "at": "q = (1/11, 0, 0)", "equivalent_wavevectors": 2, "frequency_cm-1": 25, "speed_km_per_s": 4.2, "lifetime_ps": 26, "percent_of_heat": 2.2}, {"branch": 4, "at": "q = (1/11, 1/5, 1/3)", "equivalent_wavevectors": 8, "frequency_cm-1": 31, "speed_km_per_s": 3.6, "lifetime_ps": 8.5, "percent_of_heat": 1.5}, {"branch": 2, "at": "q = (1/11, 1/5, 1/3)", "equivalent_wavevectors": 8, "frequency_cm-1": 18, "speed_km_per_s": 2.0, "lifetime_ps": 26, "percent_of_heat": 1.5}, {"branch": 2, "at": "q = (1/11, 1/5, 0)", "equivalent_wavevectors": 4, "frequency_cm-1": 14, "speed_km_per_s": 1.9, "lifetime_ps": 44, "percent_of_heat": 1.3}, {"branch": 4, "at": "q = (1/11, 1/5, 0)", "equivalent_wavevectors": 4, "frequency_cm-1": 30, "speed_km_per_s": 3.9, "lifetime_ps": 9.6, "percent_of_heat": 1.1}, {"branch": 3, "at": "q = (0, 0, 1/3)", "equivalent_wavevectors": 2, "frequency_cm-1": 14, "speed_km_per_s": 3.0, "lifetime_ps": 31, "percent_of_heat": 1.1}], "heat_capacity_weighted_anharmonic_linewidth_percent_of_frequency": 3.4, "cubic_forces_at_classical_thermal_displacements_percent_of_harmonic": 20, "four_phonon_percent_of_heat_carrying_phonons_scattering": 15, "tunnelling_percent_of_conductivity": 9}, "structure": {"origin_choice": 2, "cell": {"a": 5.477, "b": 13.528, "c": 24.367}, "sites": [["Cs", "16g", 0.125, 0.125, 0.4486], ["Be", "8a", 0.125, 0.125, 0.125], ["Cr", "8b", 0.125, 0.125, 0.625], ["S", "32h", 0.1194, 0.2888, 0.3264]], "relaxed_in": "r²SCAN+rVV10", "starting_structure": "a calculated one from the Alexandria database"}, "ground_state": {"method": "r²SCAN+rVV10", "program": "dft", "energy_above_hull_meV_per_atom": 17, "magnetic_order": "antiferromagnetic"}, "notes_on_the_results": {"notes": ["The forces are those of the antiferromagnetic state that was calculated, at 0 K. Its spins then have less symmetry than the crystal, so the fit averages the force constants over their domains, and misses the harmonic forces by 0.7%. Heat that the spins carry is left out, and so is their scattering of phonons. That scattering would lower the lattice's part, above all where the spins are disordered. In our test at 300 K, MnF₂, MnO and MnTe, and NiO and Fe₂O₃ with a U, came out at 0.7 to 1.4 times their measured conductivities, but Cr₂O₃ at 3.4 times.", "The conductivity would be 19% higher without four-phonon scattering, and unchanged in the relaxation-time approximation.", "Our own correction for the longest sound waves, which phono3py's mesh samples poorly, gives 7% of the conductivity.", "The grains' walls are taken to scatter every phonon. The conductivity in grains includes 0.12 W/(m K) of tunnelling, which was calculated again with the walls' scattering added to the modes' widths. The values by axis within one grain include tunnelling.", "Tunnelling isn't calculated again for the mean values without four-phonon scattering and with one isotope of each element, but is held at 0.12 W/(m K).", "By the fitted force constants, the lowest optical mode at Γ is 18 cm⁻¹, moving the atoms mostly along a, with 56% of its kinetic energy on Cs, 31% on S and 11% on Cr; and the lowest mode of the waves that double the cell, at the zone-boundary point q = (0, 0, 1), is 10 cm⁻¹, with 55% of its kinetic energy on Cs, 31% on S and 12% on Cr. Under 40 cm⁻¹ the fit can be off by tens of cm⁻¹, and can hide a weak instability. A mode can be low because its atoms are heavy, so these shares needn't show which atom is held most loosely.", "In its harmonic spectrum, by frozen waves, a mode at Γ or on the zone's boundary is too soft, beside the calculation's noise, to be sure of its frequency or that it's real."]}, "run_times": {"this_property": ["Drawing of randomly displaced supercells: 2 s on 4 vCPUs (AMD EPYC).", "r²SCAN+rVV10 single point, 50 runs (spin-polarised): from 22 s (96 atoms, 4 k-points) to 7.3 min (160 atoms, 2×2×2 k-mesh) on 16 vCPUs, summing to 1.8 h.", "PBEsol+U single point, 4 runs (32 atoms, spin-polarised): from 17 s (12 k-points) to 2.0 min (48 k-points) on 16 vCPUs, summing to 3.4 min.", "PBEsol+U search for the lowest filling of the orbitals (32 atoms, 4 k-points, spin-polarised, light settings): 54 s on 4 vCPUs (Intel Xeon).", "PBEsol+U relaxation (32 atoms, 24 k-points, spin-polarised, 4 steps): 21 s on 16 vCPUs (AMD EPYC).", "PBEsol+U single point with band energies, 3 runs (32 atoms, 48 k-points, spin-polarised): from 27 s (bands at 30 k-points) to 1.8 min (bands at 114 k-points) on 16 vCPUs, summing to 2.9 min.", "PBEsol+U DFPT permittivity and Born charges with their ground state (32 atoms, 36 k-points, further k-points of its own for the field's response, spin-polarised): 1.8 min on 16 vCPUs (AMD EPYC).", "phono3py and FourPhonon, phonon Boltzmann transport with three-phonon scattering and randomly sampled four-phonon processes, after a fit of force constants to given forces (16 atoms, 660 three-phonon q-points): 7.6 min on 16 vCPUs (AMD EPYC).", "Together these used 33 vCPU-hours."]}}